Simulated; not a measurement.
{"formula": "NiRh4Si2", "space_group": "R-3m", "property": "magnetic moments under pressure", "method": {"name": "r²SCAN, from cells of slightly less and more volume with the shape and atoms relaxed, at 0 K", "program": "dft", "known_error": "In our tests of r²SCAN on three strongly magnetic metals, the net moment's fall with pressure was within 12% of the measured one in two of them, but three times too small in YFe₂, and in 29 crystals whose d ln m/d ln V was 1 or more, another meta-GGA found no magnetic order in half, and typically differed by a factor of two in the rest."}, "notes": ["The remaining notes are on the crystal's structure and ground state.", "r²SCAN can give a metal moments that are too large, or that the real one lacks, and can choose the wrong order."], "caution": "The crystal's structure or ground state is in some doubt; see the notes after the results.", "structure": {"cell": {"a": 4.043, "c": 19.783}, "sites": [["Ni", "3a", 0, 0, 0], ["Rh", "6c", 0, 0, 0.1257], ["Rh", "6c", 0, 0, 0.3752], ["Si", "6c", 0, 0, 0.247]], "relaxed_in": "r²SCAN", "starting_structure": "a calculated one from the Alexandria database"}, "values": {"log_moment_slope_with_log_volume": 2.28, "hydrostatic_bulk_modulus_GPa": 230}, "ground_state": {"method": "r²SCAN", "program": "dft", "energy_above_hull_meV_per_atom": 13, "magnetic_order": "ferromagnetic", "kind_of_order_is_decided_in_this_method": false}, "notes_on_the_results": {"notes": ["With 2% less and more volume (steps of 0.02 in ln V), and the shape and atoms relaxed, in the same magnetic order, the pressure changes by +4.81 and −4.38 GPa, which is a bulk modulus of 230 GPa. Each 1% of volume changes a by 0.33% and c by 0.35%.", "The integral of the spin density's size, which is 0.25 μB per atom, changes by −4.65% when squeezed and by +4.49% when stretched, so d ln m/d ln V is 2.28. The net moment changes by −0.055 and +0.053 μB per formula unit.", "The remaining notes are on the crystal's structure and ground state.", "The magnetic order is undecided, since the lowest states are too close to rank with confidence."]}, "run_times": {"this_property": ["r²SCAN relaxation in a fixed cell, 5 runs (7 atoms, 864 k-points, spin-polarised): from 9 s (2 steps) to 26 s (4 steps) on 16 vCPUs, summing to 87 s."]}}